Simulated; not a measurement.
{"formula": "Y3TaO7", "space_group": "C222_1", "property": "band gap", "method": {"name": "HSE06, without phonons or spin–orbit coupling, but for the values that name the coupling", "program": "dft", "known_error": "In our tests on 35 oxides of early transition metals to which it gave over 4 eV, HSE06's gap was always wider than the measured one, mostly an edge of absorption, by 1.0 eV on average."}, "notes": ["HSE06's band edges were sought on its k-mesh, at points where the ground state's bands lie at or near their edges, and where its own levels pointed to a narrower gap. So a place that symmetry doesn't fix is usually taken from those bands, and is only rough.", "The change that spin–orbit coupling makes to the gap is from HSE06 made self-consistent with it.", "Coordinates of k are in the reciprocal axes of the conventional cell."], "structure": {"cell": {"a": 7.506, "b": 10.491, "c": 7.431}, "sites": [["Y", "4a", -0.0327, 0, 0], ["Y", "8c", 0.2328, 0.2675, 0.2579], ["Ta", "4a", 0.4982, 0, 0], ["O", "4b", 0, 0.1396, 0.25], ["O", "4b", 0, 0.4331, 0.25], ["O", "4b", 0, 0.8711, 0.25], ["O", "8c", 0.1803, 0.3717, 0.5423], ["O", "8c", 0.2046, 0.3772, 0.9755]], "relaxed_in": "r²SCAN", "starting_structure": "a measured one from the Crystallography Open Database"}, "values": {"band_gap_eV": 5.18, "gap_type": "indirect", "valence_top_at": "zone-boundary point k = (0, 1, 0)", "conduction_bottom_at": "Γ", "least_direct_gap_eV": 5.43, "least_direct_gap_at": "near k = (0.17, 0, 0)", "band_gap_with_spin_orbit_eV": 5.13, "least_direct_gap_with_spin_orbit_eV": 5.37}, "ground_state": {"method": "r²SCAN", "program": "dft", "energy_above_hull_meV_per_atom": 0, "band_gap_eV": 4.09, "band_gap_with_spin_orbit_eV": 4.02, "magnetic_order": "none"}, "run_times": {"this_property": ["HSE06 single point with band energies, 2 runs (22 atoms, 3×3×3 k-mesh): 62 s (bands at 2 k-points) and 90 s (bands at 4 k-points) on 16 vCPUs.", "HSE06+SOC single point with band energies (22 atoms, 3×3×3 k-mesh, bands at 2 k-points): 4.7 min on 32 vCPUs (AMD EPYC).", "Together these used 3.2 vCPU-hours."]}}